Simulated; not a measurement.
{"formula": "Ca2RhSnGe", "space_group": "C2/m", "property": "Mössbauer parameters", "of": {"nucleus": "119Sn"}, "method": {"name": "r²SCAN", "program": "dft", "known_error": "In our tests its isomer shifts missed 27 measured ones by 0.12 mm/s on average, and its splittings were typically a quarter off, and too large for tin(II)."}, "notes": ["The parameters are for atoms at rest. Velocities are for the γ ray of 23.87 keV. The splitting has the sign of eQVzz, for the excited level's tabulated quadrupole moment Q of −132 mb (Stone, IAEA, INDC(NDS)-0833, 2021).", "The isomer shift is against CaSnO₃ or SnO₂, from the density at the nucleus by a straight line that is fitted to the measured shifts of 27 sites. How well it ranks similar crystals hasn't been tested.", "Spin–orbit coupling is left out, which can move the gradients at and beside Sn. In our tests it moved some heavy elements' by next to nothing, and Bi's in Bi₂Se₃ by over half.", "Where the asymmetry is near 1, the signs and Vzz's axis say little."], "structure": {"cell": {"a": 10.8, "b": 4.488, "c": 10.754, "beta": 116.06}, "sites": [["Ca", "4i", 0.009, 0, 0.1843], ["Ca", "4i", 0.1832, 0, 0.6024], ["Rh", "4i", 0.2909, 0, 0.1724], ["Sn", "4i", 0.3349, 0, 0.9419], ["Ge", "4i", 0.4865, 0, 0.6141]], "relaxed_in": "r²SCAN", "starting_structure": "a calculated one from the Open Quantum Materials Database"}, "values": {"sites": {"Sn": {"isomer_shift_mm_per_s": 1.89, "quadrupole_splitting_mm_per_s": -1.36, "Vzz_1e21_V_per_m2": 14.6, "asymmetry": 0.89, "Vzz_axis": "along a"}}}, "ground_state": {"method": "r²SCAN", "program": "dft", "energy_above_hull_meV_per_atom": 59, "magnetic_order": "none"}, "notes_on_the_results": {"notes": ["By Löwdin's projections, Sn's valence shell holds 1.42 s and 2.86 p electrons, of which the p orbital along the axis of Vzz holds 0.85 electrons, and the two across it 1.00 each on average. These counts move charge from anions to cations, so they compare only between sites with like neighbours, and to about 0.03 electron. In our tests an imbalance of under 0.2 electron followed the gradient poorly. In a few test crystals an s electron was worth about +3.6 mm/s of shift, and a p electron −0.4."]}, "run_times": {"this_property": ["r²SCAN single point with electric field gradients, 2 runs (10 atoms): 40 s (960 k-points) and 88 s (1,920 k-points) on 16 vCPUs (Intel Xeon).", "r²SCAN single point (10 atoms, 450 k-points): 27 s on 16 vCPUs (Intel Xeon).", "Together these used 41 vCPU-minutes."]}}